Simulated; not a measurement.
{"formula": "Nb2MnRu", "space_group": "Fm-3m", "property": "plasma frequency and Fermi velocity", "method": {"name": "r²SCAN", "program": "The DFT code and BoltzTraP2 26.3.1", "known_error": "In our tests on 28 metals, its plasma frequencies missed the measured ones by 13% in the median and were mostly too high, most of all in the magnets Fe and FeSn, at 1.7 and 2.6 times the measured."}, "notes": ["BoltzTraP2 interpolated the bands from 1056 irreducible k-points. The sums over the Fermi surface are at 300 K, without spin–orbit coupling, averaged over magnetic domains. The plasma frequency is Drude's, unscreened. All electrons are taken to have one mean free path λ, which isn't calculated. Correlations that make electrons heavier are left out.", "These are the figures of the magnetic order that is given, and can change much with that order.", "The remaining notes are on the crystal's structure and ground state.", "r²SCAN can give a metal moments that are too large, or that the real one lacks, and can choose the wrong order."], "caution": "The crystal's structure or ground state is in some doubt; see the notes after the results.", "structure": {"cell": {"a": 6.246}, "sites": [["Nb", "8c", 0.25, 0.25, 0.25], ["Mn", "4a", 0, 0, 0], ["Ru", "4b", 0.5, 0.5, 0.5]], "relaxed_in": "r²SCAN", "starting_structure": "a calculated one from the Alexandria database"}, "values": {"plasma_frequency_eV": 4.08, "rms_fermi_velocity_1e5_m_per_s": 3.47, "resistivity_times_mean_free_path_1e-16_ohm_m2": 11.1}, "ground_state": {"method": "r²SCAN", "program": "dft", "energy_above_hull_meV_per_atom": 121, "magnetic_order": "antiferromagnetic"}, "notes_on_the_results": {"notes": ["On their own k-mesh, these sums have 0.81 states per eV and atom at the Fermi level.", "The remaining notes are on the crystal's structure and ground state.", "In its magnetic order, a distortion strains the crystal by up to 0.7%, which is averaged out in the structure that is given."]}, "run_times": {"this_property": ["r²SCAN single point with band energies, 8 runs (8 atoms, 1,728 k-points, spin-polarised): from 22 s (bands at 320 k-points) to 81 s (bands at 528 k-points) on 16 vCPUs, summing to 6.6 min.", "BoltzTraP2, band interpolation and Boltzmann transport, 4 runs (8 atoms, 18 bands): from 6 s (72 irreducible k-points) to 11 s (1,056 irreducible k-points) on 4 vCPUs (AMD EPYC), summing to 30 s.", "Together these used 1.8 vCPU-hours."]}}